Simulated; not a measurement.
{"formula": "TlV5S8", "space_group": "Cm", "property": "band gap and magnetic moments under pressure", "method": {"name": "r²SCAN, from cells of slightly less and more volume with the shape and atoms relaxed, at 0 K", "program": "dft", "known_error": "In our tests of r²SCAN on nine mostly stiff crystals without moments, the gap's dE/d ln V was on average 1.0 eV from the measured one and its dE/dP 7 meV per GPa, though a soft crystal's error per GPa can be many times that, and those tests say nothing of a magnet's slopes."}, "notes": ["The slopes leave out spin–orbit coupling, which can change them.", "The remaining notes are on the crystal's structure and ground state.", "r²SCAN can choose the wrong magnetic order, or give one to a crystal that really has none."], "caution": "Some of these results are doubtful; see the notes after them.", "values": {"gap_slope_with_pressure_meV_per_GPa": -6.5, "gap_slope_with_log_volume_eV": 0.43, "least_direct_gap_slope_with_log_volume_eV": -0.31, "log_moment_slope_with_log_volume": 0.47, "hydrostatic_bulk_modulus_GPa": 65.2}, "structure": {"cell": {"a": 17.69, "b": 3.495, "c": 8.598, "beta": 105.21}, "sites": [["Tl", "2a", 0, 0, 0], ["V", "2a", 0.1534, 0, 0.4715], ["V", "2a", 0.2067, 0, 0.8414], ["V", "2a", 0.4902, 0, 0.4981], ["V", "2a", 0.7841, 0, 0.1401], ["V", "2a", 0.8462, 0, 0.5097], ["S", "2a", 0.0718, 0, 0.6522], ["S", "2a", 0.2594, 0, 0.3322], ["S", "2a", 0.3327, 0, 0.0032], ["S", "2a", 0.4116, 0, 0.6785], ["S", "2a", 0.5799, 0, 0.3169], ["S", "2a", 0.6586, 0, 0.9797], ["S", "2a", 0.7372, 0, 0.6525], ["S", "2a", 0.9214, 0, 0.3272]], "relaxed_in": "r²SCAN", "starting_structure": "a measured one from the Crystallography Open Database"}, "ground_state": {"method": "r²SCAN", "program": "dft", "energy_above_hull_meV_per_atom": 0, "band_gap_eV": 0.29, "band_gap_with_spin_orbit_eV": 0.28, "magnetic_order": "ferrimagnetic"}, "notes_on_the_results": {"notes": ["With 1% less and more volume (steps of 0.01 in ln V), and the shape and atoms relaxed, in the same magnetic order, the pressure changes by +0.67 and −0.64 GPa, which is a bulk modulus of 65.2 GPa. Each 1% of volume changes a by 0.36%, b by 0.27% and c by 0.42%, and the angles too.", "The r²SCAN gap changes by −5 meV when squeezed and by +4 meV when stretched, so dE/d ln V is 0.43 eV and dE/dP is −6.5 meV per GPa.", "The least direct gap changes by +3 meV when squeezed and by −3 meV when stretched, so its dE/d ln V is −0.31 eV and its dE/dP is 4.8 meV per GPa.", "The integral of the spin density's size, which is 0.78 μB per atom, changes by −0.48% when squeezed and by +0.46% when stretched, so d ln m/d ln V is 0.47. The net moment doesn't change.", "A slope of under 1 eV in the volume is within the method's error, so even its sign is unsure.", "The remaining notes are on the crystal's structure and ground state.", "Its volume ends 8% larger than in the measured structure from which it began, which is beyond the usual error.", "The crystal's relaxation began in space group C2 with 14 atoms in the primitive cell, and didn't keep that symmetry.", "Calculated moments can open a gap as narrow as this crystal's in one that is really a metal, as r²SCAN's do in TaSe₂, though a real gap may also be wider."]}, "run_times": {"this_property": ["r²SCAN relaxation in a fixed cell, 9 runs (14 atoms, 176 k-points, spin-polarised): from 45 s (1 step) to 3.1 min (6 steps) on 16 vCPUs (AMD EPYC), summing to 18 min.", "r²SCAN single point with band energies, 3 runs (14 atoms, 176 k-points, bands at 279 k-points, spin-polarised): 75 to 90 s each on 16 vCPUs (AMD EPYC), summing to 4.2 min.", "Together these used 5.9 vCPU-hours."]}}